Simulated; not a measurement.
{"formula": "Tl2HgTcCl8", "space_group": "P-1", "property": "electric field gradients and quadrupole couplings", "method": {"name": "r²SCAN+rVV10", "program": "dft", "known_error": "These runs use the DFT code's usual PAW data, as the ground state did."}, "notes": ["The gradients are for atoms at rest. Vzz is the tensor's principal value of largest size. A coupling is the size of eQVzz/h, for the isotope's tabulated quadrupole moment Q (Stone, IAEA, INDC(NDS)-0833, 2021). A site's number counts its element's sites in the structure's order.", "Spin–orbit coupling is left out, which can move the gradients at and beside Tl and Hg. In our tests it moved some heavy elements' by next to nothing, and Bi's in Bi₂Se₃ by over half.", "We haven't compared a gradient at Tl and Hg with measurement, so the known error doesn't cover it.", "The gradients are those of the magnetic state, whose order, uneven filling of the orbitals or slight distortion can give a site a gradient or an asymmetry that the structure's symmetry forbids. Where it makes a site's atoms differ, the largest is given. An NQR line leaves out the hyperfine field of that order, which would split it.", "The remaining notes are on the crystal's structure and ground state.", "Without a U, the gap in r²SCAN+rVV10 of a compound with moments on an open d shell can be several times too narrow.", "r²SCAN+rVV10 can choose the wrong magnetic order, or give one to a crystal that really has none."], "caution": "Some of these results are doubtful; see the notes after them.", "values": {"sites": {"Tl": {"Vzz_1e21_V_per_m2": -3.54, "asymmetry": 0.87}, "Hg": {"Vzz_1e21_V_per_m2": -59.5, "asymmetry": 0.24, "Vzz_axis": "towards a neighbouring Cl", "isotope": "201Hg", "quadrupole_coupling_size_MHz": 556, "highest_NQR_line_MHz": 281}, "Tc": {"Vzz_1e21_V_per_m2": -1.01, "asymmetry": 0.85, "isotope": "99Tc", "quadrupole_coupling_size_MHz": 3.14, "highest_NQR_line_MHz": 0.492}, "Cl1": {"Vzz_1e21_V_per_m2": 13.1, "asymmetry": 0.15, "isotope": "35Cl", "quadrupole_coupling_size_MHz": 25.8, "highest_NQR_line_MHz": 13.0}, "Cl2": {"Vzz_1e21_V_per_m2": 23.9, "asymmetry": 0.06, "isotope": "35Cl", "quadrupole_coupling_size_MHz": 47.3, "highest_NQR_line_MHz": 23.7}, "Cl3": {"Vzz_1e21_V_per_m2": 13.1, "asymmetry": 0.2, "isotope": "35Cl", "quadrupole_coupling_size_MHz": 25.8, "highest_NQR_line_MHz": 13.0}, "Cl4": {"Vzz_1e21_V_per_m2": 14.1, "asymmetry": 0.13, "isotope": "35Cl", "quadrupole_coupling_size_MHz": 27.9, "highest_NQR_line_MHz": 14.0}}}, "structure": {"cell": {"a": 6.601, "b": 6.829, "c": 8.917, "alpha": 74.45, "beta": 71.37, "gamma": 64.48}, "sites": [["Tl", "2i", 0.3796, 0.3938, 0.3146], ["Hg", "1a", 0, 0, 0], ["Tc", "1b", 0, 0, 0.5], ["Cl", "2i", 0.1458, 0.6284, 0.6153], ["Cl", "2i", 0.1859, 0.6282, 1.0004], ["Cl", "2i", 0.2098, 0.0826, 0.6284], ["Cl", "2i", 0.3106, 0.932, 0.2701]], "relaxed_in": "r²SCAN+rVV10", "starting_structure": "a calculated one from the Alexandria database"}, "ground_state": {"method": "r²SCAN+rVV10", "program": "dft", "energy_above_hull_meV_per_atom": 41, "magnetic_order": "antiferromagnetic"}, "notes_on_the_results": {"notes": ["Where the asymmetry is near 1, Vzz's sign and axis say little."]}, "run_times": {"this_property": ["r²SCAN+rVV10 single point with electric field gradients (24 atoms, 72 k-points, spin-polarised): 4.8 min on 16 vCPUs (Intel Xeon)."]}}